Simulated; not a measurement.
{"formula": "C10H8ClN3O4", "space_group": "P2_1", "property": "effective masses", "method": {"name": "r²SCAN+rVV10 without spin–orbit coupling or phonons, as the bare bands' conductivity masses, averaged over each edge's carriers at 300 K", "program": "The DFT code and BoltzTraP2 26.3.1"}, "notes": ["A carrier's mass is the harmonic mean over directions.", "The distance to the next band is the least at one k-point, among the states within 0.1 eV of the edge.", "A density-of-states mass gives the effective density of states at 300 K, and can lie under the conductivity mass where a band isn't parabolic.", "Values are capped at 50 mₑ. A heavier mass is only rough, and the interpolation's noise can make it far too light.", "Coordinates of k are in the reciprocal axes of the conventional cell.", "The remaining notes are on the crystal's structure and ground state.", "In a crystal of molecules, the gap in r²SCAN+rVV10 was typically 35 to 45% narrower than by G₀W₀ in our tests."], "caution": "Some of these results are doubtful; see the notes after them.", "structure": {"cell": {"a": 9.001, "b": 5.662, "c": 10.529, "beta": 97.53}, "sites": [["C", "2a", 0.0147, 0, 0.3161], ["C", "2a", 0.0562, 0.1665, 0.412], ["C", "2a", 0.1056, 0.8017, 0.3097], ["C", "2a", 0.1279, 0.5445, 0.7734], ["C", "2a", 0.1841, 0.1398, 0.499], ["C", "2a", 0.2334, 0.7666, 0.3969], ["C", "2a", 0.2488, 0.0685, 0.0681], ["C", "2a", 0.2692, 0.9377, 0.4903], ["C", "2a", 0.3618, 0.1709, 0.1483], ["C", "2a", 0.4404, 0.824, 0.0915], ["H", "2a", 0.0142, 0.82, 0.5829], ["H", "2a", 0.1366, 0.1279, 0.0355], ["H", "2a", 0.2177, 0.2708, 0.5722], ["H", "2a", 0.2368, 0.7268, 0.975], ["H", "2a", 0.3018, 0.61, 0.3942], ["H", "2a", 0.3682, 0.3365, 0.1986], ["H", "2a", 0.4117, 0.5424, 0.7884], ["H", "2a", 0.4901, 0.171, 0.9146], ["O", "2a", 0.1187, 0.5605, 0.891], ["O", "2a", 0.2433, 0.5689, 0.7192], ["O", "2a", 0.4177, 0.0356, 0.6778], ["O", "2a", 0.4878, 0.7446, 0.567], ["N", "2a", 0.3008, 0.8527, 0.0336], ["N", "2a", 0.4004, 0.9033, 0.5846], ["N", "2a", 0.4798, 0.0152, 0.1613], ["Cl", "2a", 0.056, 0.5867, 0.1946]], "relaxed_in": "r²SCAN+rVV10", "starting_structure": "a measured one from the Crystallography Open Database"}, "values": {"electron_mass_mₑ": 7.4, "electron_masses_by_direction_mₑ": {"along b": 3.6, "along a": 8.0, "normal to the ab plane": "over 50"}, "electron_density_of_states_mass_mₑ": 10, "effective_density_of_conduction_states_at_300_K_per_cm3": 8.4e+20, "conduction_bottom_at": "near k = (0.5, 0.4, −0.25)", "distance_to_the_next_conduction_band_eV": 0.0, "hole_mass_mₑ": 12, "hole_masses_by_direction_mₑ": {"at 7° from the normal to the ab plane": 7.3, "at 7° from a": 16, "along b": 24}, "hole_density_of_states_mass_mₑ": 9.4, "effective_density_of_valence_states_at_300_K_per_cm3": 7.2e+20, "valence_top_at": "zone-boundary point k = (0.5, 0, 0)", "distance_to_the_next_valence_band_eV": 0.0}, "ground_state": {"method": "r²SCAN+rVV10", "program": "dft", "energy_above_hull_meV_per_atom": 359, "magnetic_order": "none"}, "notes_on_the_results": {"notes": ["Electrons, whose edge lies at a point near k = (0.5, 0.4, −0.25): 3.61 mₑ along b, 7.97 along a and 640 normal to the ab plane, with a harmonic mean of 7.42. Their density-of-states mass, with all bands and valleys, is 10.4 mₑ. At the edge's own wavevector, the next band lies 0.06 eV higher. Among the states within 0.1 eV of the edge, that vertical distance falls to zero.", "HSE06 puts the valence top at zone-boundary point k = (0.5, 0, −0.5), so the holes' masses may differ from these.", "The remaining notes are on the crystal's structure and ground state.", "Its volume ends 7% smaller than in the measured structure from which it began. The calculation leaves out thermal and zero-point expansion."], "on_the_method": {"known_error": "We have no test on crystals of molecules or on bands as narrow as its electrons' and holes', whose masses depend strongly on the functional, and whose real carriers often hop as small polarons."}}, "run_times": {"this_property": ["r²SCAN+rVV10 single point with band energies, 6 runs (52 atoms, 24 k-points): from 20 s (bands at 1 k-point) to 2.4 min (bands at 320 k-points) on 16 vCPUs (Intel Xeon), summing to 8.1 min.", "BoltzTraP2, band interpolation and Boltzmann transport (52 atoms, 8 bands, 437 irreducible k-points): 2 s on 4 vCPUs (AMD EPYC).", "Together these used 2.2 vCPU-hours."]}}